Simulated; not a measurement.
{"formula": "Ag2MgSnS4", "space_group": "P-42m", "property": "electronic permittivity and Born charges", "method": {"name": "HSE06 perturbation theory, with the ions held, on the structure from r²SCAN", "program": "dft", "known_error": "In our tests of HSE06 on 19 crystals without moments, the electronic permittivity was typically 2% from the measured one, and at worst 35% too low."}, "notes": ["Those differ slightly, which adds to the error of any difference between the runs, and can by itself fail a check.", "The indices and the reflectance, at normal incidence, hold well below the gap and above the vibrations, and the polarisability is by Clausius and Mossotti's relation. A single permittivity is a mean over directions, and the single index and the reflectance follow from the mean electronic permittivity. The principal indices are listed lowest first, and the birefringence is their spread.", "Tensors have x along a and y in the plane of a and b, and a Born tensor is that of the atom at its site's listed position, with a row for each direction of the field.", "The structure's stability wasn't tested in HSE06.", "The values leave out spin–orbit coupling.", "The remaining notes are on the crystal's structure and ground state.", "r²SCAN puts Cu's and Ag's filled d levels too high, so such a compound's gap is typically 0.6 to 1.1 eV too narrow, and can close."], "caution": "Some of these results are doubtful; see the notes after them.", "structure": {"cell": {"a": 5.65, "c": 5.98}, "sites": [["Ag", "2e", 0.5, 0, 0], ["Mg", "1b", 0.5, 0.5, 0.5], ["Sn", "1c", 0, 0, 0.5], ["S", "4n", 0.2471, 0.2471, 0.2653]], "relaxed_in": "r²SCAN", "starting_structure": "a calculated one, made by putting other elements into a structure from the Materials Project or the Crystallography Open Database and relaxing it with the learned potential PET-OMat"}, "values": {"electronic_permittivity": 5.36, "refractive_index": 2.32, "principal_refractive_indices": [2.28, 2.28, 2.387], "birefringence": 0.108, "reflectance_below_the_gap": 0.158, "electronic_polarisability_Å3_per_formula_unit": 27.0, "electronic_permittivity_tensor": [[5.2, 0, 0], [0, 5.2, 0], [0, 0, 5.7]], "born_charges_e": [{"site": "Ag", "mean": 1.08, "tensor": [[1.22, 0, 0], [0, 0.81, 0], [0, 0, 1.22]]}, {"site": "Mg", "mean": 1.99, "tensor": [[2.29, 0, 0], [0, 2.29, 0], [0, 0, 1.39]]}, {"site": "Sn", "mean": 3.09, "tensor": [[3.04, 0, 0], [0, 3.04, 0], [0, 0, 3.18]]}, {"site": "S", "mean": -1.81, "tensor": [[-1.84, -0.48, 0.17], [-0.48, -1.84, 0.17], [0.38, 0.38, -1.75]]}]}, "ground_state": {"method": "r²SCAN", "program": "dft", "energy_above_hull_meV_per_atom": 22, "magnetic_order": "none"}, "notes_on_the_results": {"notes": ["The field's first k-mesh was too coarse, so HSE06's response is from a finer one.", "Where the gap without exact exchange is narrow or closed, as it is here, HSE06's electronic permittivity can be far off.", "The remaining notes are on the crystal's structure and ground state.", "Another structure of this formula, one from Alexandria in space group I-4, lies 17 meV per atom below the crystal."]}, "run_times": {"this_property": ["HSE06 single point (8 atoms, 48 k-points): 14 s on 16 vCPUs (AMD EPYC).", "HSE06 DFPT permittivity and Born charges with their ground state (8 atoms, 48 k-points): 7.8 min on 16 vCPUs (AMD EPYC).", "HSE06 DFPT permittivity and Born charges with their ground state (8 atoms, 216 k-points): 29 min on 32 vCPUs (AMD EPYC).", "r²SCAN DFPT permittivity and Born charges with their ground state (8 atoms, 48 k-points): 1.7 min on 4 vCPUs (AMD EPYC).", "r²SCAN DFPT permittivity and Born charges with their ground state (8 atoms, 128 k-points, further k-points of its own for the field's response): 18 s on 16 vCPUs (AMD EPYC).", "Together these used 18 vCPU-hours."]}}